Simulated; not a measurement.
{"formula": "C12H11N3O2", "space_group": "P-1", "property": "band gap", "method": {"name": "HSE06, without phonons or spin–orbit coupling, but for the values that name the coupling", "program": "dft", "known_error": ""}, "notes": ["HSE06's band edges were sought on its k-mesh, at points where the ground state's bands lie at or near their edges, and where its own levels pointed to a narrower gap. So a place that symmetry doesn't fix is usually taken from those bands, and is only rough.", "Coordinates of k are in the reciprocal axes of the conventional cell."], "structure": {"cell": {"a": 6.617, "b": 7.08, "c": 11.157, "alpha": 85.76, "beta": 83.11, "gamma": 88.63}, "sites": [["C", "2i", 0.0574, 0.435, 0.3296], ["C", "2i", 0.0639, 0.4584, 0.204], ["C", "2i", 0.1658, 0.9142, 0.0855], ["C", "2i", 0.2064, 0.885, 0.3692], ["C", "2i", 0.2249, 0.3641, 0.3824], ["C", "2i", 0.2412, 0.4118, 0.1314], ["C", "2i", 0.3383, 0.8569, 0.1523], ["C", "2i", 0.3664, 0.8405, 0.2731], ["C", "2i", 0.4039, 0.3157, 0.31], ["C", "2i", 0.4098, 0.3409, 0.1841], ["C", "2i", 0.4185, 0.7648, 0.639], ["C", "2i", 0.4252, 0.2148, 0.7284], ["H", "2i", 0.0683, 0.4851, 0.8361], ["H", "2i", 0.0259, 0.847, 0.1273], ["H", "2i", 0.081, 0.5299, 0.6137], ["H", "2i", 0.1414, 0.0672, 0.0875], ["H", "2i", 0.1285, 0.9157, 0.5496], ["H", "2i", 0.1989, 0.8806, -0.0086], ["H", "2i", 0.2181, 0.3409, 0.4798], ["H", "2i", 0.2484, 0.4284, 0.0335], ["H", "2i", 0.2902, 0.8106, 0.7021], ["H", "2i", 0.3379, 0.2405, 0.6532], ["H", "2i", 0.4528, 0.6971, 0.8727], ["O", "2i", 0.0377, 0.9474, 0.345], ["O", "2i", 0.4876, 0.1856, 0.9142], ["N", "2i", 0.2398, 0.862, 0.4874], ["N", "2i", 0.3358, 0.2313, 0.8379], ["N", "2i", 0.4124, 0.7832, 0.5239]], "relaxed_in": "r²SCAN+rVV10", "starting_structure": "a measured one from the Crystallography Open Database"}, "values": {"band_gap_eV": 3.61, "gap_type": "indirect, but nearly direct", "valence_top_at": "near k = (0.16, 0.42, 0.47)", "conduction_bottom_at": "zone-boundary point k = (0.5, 0.5, 0)", "least_direct_gap_eV": 3.63, "least_direct_gap_at": "zone-boundary point k = (0.5, 0.5, 0)", "band_gap_with_spin_orbit_eV": 3.61}, "ground_state": {"method": "r²SCAN+rVV10", "program": "dft", "energy_above_hull_meV_per_atom": 289, "band_gap_eV": 2.85, "magnetic_order": "none"}, "notes_on_the_results": {"notes": ["Spin–orbit coupling doesn't change the gap in r²SCAN on this structure, and so is taken not to change HSE06's.", "The remaining notes are on the crystal's structure and ground state.", "Its volume ends 8% smaller than in the measured structure from which it began. The calculation leaves out thermal and zero-point expansion."]}, "run_times": {"this_property": ["HSE06 single point with band energies (56 atoms, 24 k-points, bands at 6 k-points): 44 s on 32 vCPUs (Intel Xeon).", "r²SCAN single point, 2 runs (56 atoms): 10 s (24 k-points) and 44 s (90 k-points) on 16 vCPUs (Intel Xeon).", "r²SCAN single point with band energies, 2 runs (56 atoms, 24 k-points): 24 s (bands at 46 k-points) and 57 s (bands at 105 k-points) on 16 vCPUs (Intel Xeon).", "r²SCAN+SOC single point with band energies (56 atoms, 24 k-points, with a search for the band edges over many further k-points): 82 s on 16 vCPUs (Intel Xeon).", "Together these used 81 vCPU-minutes.", "Of these, the runs added for a study of the band edges with spin–orbit coupling (methods run: r²SCAN, r²SCAN+SOC) used 58 vCPU-minutes.", "A calculation may also rest on runs that weren't added for it."]}}